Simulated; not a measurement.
{"formula": "CaIr2Ge2", "space_group": "I4/mmm", "property": "Seebeck coefficient against doping and temperature", "of": {"carriers": "holes"}, "method": {"name": "Boltzmann equation at a constant relaxation time, on HSE06's bands with spin–orbit coupling, as our own script fitted them to its levels and r²SCAN's", "program": "The DFT code and BoltzTraP2 26.3.1", "known_error": "In our tests on five undoped semimetals at 300 K, it had the wrong sign in two, and missed the measured coefficients by 8 to 79 μV/K, while it gave another, Fe₂VAl, a false gap of about 1 eV. In later tests with the DFT code on ScAs and WSi₂, whose bands overlap by over 1 eV, it had the right signs, and missed their small coefficients by up to 7 μV/K. Our only test on a doped crystal whose bands overlap by over 0.1 eV in r²SCAN was Cu₃SbSe₄, which is really a semiconductor, and there it missed measured coefficients by up to 370 μV/K."}, "notes": ["Each mass is that of one parabolic band with as many holes and the same conductivity or Seebeck coefficient. Those are of the holes alone, and count the undoped crystal's own among them. The Seebeck mass is null where no such band was found.", "The values without an axis are for grains of all orientations side by side.", "While one sign of carrier conducts, the coefficient depends on how the relaxation time changes with energy, and not on its length. The second set of values has scattering in proportion to the density of states, which in doped crystals missed measurements by more, nearly always falling short, and sometimes had the wrong sign. Among undoped semimetals it had the measured sign in CoSi, NbP, NbAs, TaAs and ScAs, but on r²SCAN's bands not in Fe₂VAl.", "Doping only moves the Fermi level in the static crystal's bands, which is crude at 10²¹ per cm³. Phonon drag and polarons are left out, and whether the crystal can be so doped or so heated isn't calculated."], "caution": "Some of these results are doubtful; see the notes after them.", "structure": {"cell": {"a": 4.16, "c": 10.355}, "sites": [["Ca", "2a", 0, 0, 0], ["Ir", "4d", 0, 0.5, 0.25], ["Ge", "4e", 0, 0, 0.375]], "relaxed_in": "r²SCAN", "starting_structure": "a calculated one from the Materials Project"}, "values": {"seebeck_coefficient_microvolt_per_K": null}, "ground_state": {"method": "r²SCAN", "program": "dft", "energy_above_hull_meV_per_atom": 0, "magnetic_order": "none"}, "notes_on_the_results": {"notes": ["The interpolation misses further points by about 13 meV, which is more than our check allows. So the figures are only a guide, and aren't counted as this crystal's values.", "The bands are r²SCAN's, corrected by a fit to HSE06's own levels at 64 k-points. Near the edges the fit misses a point that is left out of it by about 6 meV, on average.", "The bands have an overlap of 2.57 eV, against an overlap of 2.16 eV in r²SCAN with spin–orbit coupling. A narrow gap or an overlap can change much with the method, and these results with it.", "Within 0.3 eV of their top, the valence bands have maxima at a point near k = (0.16, 0.16, 1) (4 valleys) and at a point near k = (0.21, 0, 1) (4 valleys, 0.04 eV lower). Here k is in the reciprocal axes of the conventional cell. Valleys with a barrier of under 15 meV between them count as one.", "BoltzTraP2 interpolated the bands from 824 k-points that symmetry leaves distinct, and misses further points in and around the overlap by about 13 meV.", "If the real crystal has a gap, even HSE06 may leave it too narrow or closed, since the structure was relaxed without one, which can move the bonds that set it.", "The undoped crystal's own electrons and holes change the coefficient by 10 μV/K or more up to 10²¹ per cm³ at 300 K, up to 10²¹ at 600 K and up to 10²¹ at 900 K, and the second set's often at heavier doping and lower temperature too. Those values, of which some even have their sign reversed, hang on the overlap, and on giving electrons and holes the same relaxation time.", "The undoped values hang on the overlap, and the coefficient above all on the assumption that electrons and holes have the same relaxation time.", "No doping that was calculated gives the coefficient the carriers' own sign, so they have no power factor."]}, "run_times": {"this_property": ["r²SCAN+SOC single point with band energies, 9 runs (5 atoms, 576 k-points): from 9 s (bands at 21 k-points) to 18 s (bands at 129 k-points) on 16 vCPUs (AMD EPYC), summing to 2.2 min.", "r²SCAN+SOC single point with band energies, 2 runs (5 atoms, 576 k-points): 20 s (bands at 12 k-points) and 20 s (bands at 10 k-points) on 4 vCPUs (AMD EPYC).", "Gaussian-process model of a hybrid's correction to the bands, 4 runs: 1 to 2 s each on 4 vCPUs (AMD EPYC), summing to 6 s.", "HSE06+SOC single point with band energies, 3 runs (5 atoms, 75 k-points, light settings): from 3.5 min (bands at 16 k-points) to 4.2 min (bands at 20 k-points) on 16 vCPUs (AMD EPYC), summing to 12 min.", "BoltzTraP2, band interpolation and Boltzmann transport (5 atoms, 8 bands, 824 irreducible k-points): 48 s on 4 vCPUs (AMD EPYC).", "BoltzTraP2, band interpolation and search for valleys (5 atoms, 8 bands, 824 irreducible k-points): 38 s on 4 vCPUs (AMD EPYC).", "Together these used 3.8 vCPU-hours."]}}